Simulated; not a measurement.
{"formula": "La2NiO4", "space_group": "P4_2/ncm", "property": "a calculation that gave no result", "of": {"calculation": "magnetocrystalline anisotropy", "settings": {"functional": "r2SCAN", "self-consistent": false}}, "method": {"name": "magnetocrystalline anisotropy, for the crystal as relaxed in r²SCAN+U (U = 2.4 eV on Ni)", "program": "dft"}, "notes": ["The remaining notes are on the crystal's structure and ground state.", "In our tests on oxides of divalent Mn or Ni, the gap in r²SCAN with a U was mostly too narrow, by up to 1.8 eV.", "r²SCAN+U can choose the wrong magnetic order, or give one to a crystal that really has none."], "structure": {"origin_choice": 2, "cell": {"a": 5.549, "c": 12.436}, "sites": [["La", "8i", 0.0103, 0.0103, 0.1366], ["Ni", "4c", 0, 0, 0.5], ["O", "4a", 0.75, 0.25, 0], ["O", "4e", 0.25, 0.25, 0.4802], ["O", "8i", 0.0392, 0.0392, 0.6778]], "relaxed_in": "r²SCAN+U (U = 2.4 eV on Ni)", "starting_structure": "a measured one from the Crystallography Open Database"}, "ground_state": {"method": "r²SCAN+U", "program": "dft", "energy_above_hull_meV_per_atom": 10, "magnetic_order": "antiferromagnetic"}, "notes_on_the_results": {"notes": ["The anisotropy is not settled, since the spins' response to spin–orbit coupling comes out unstable. An unstable response may be the method's fault, or the calculated collinear order may be no minimum."]}, "run_times": {"this_calculation": ["r²SCAN single point with force-theorem magnetic anisotropy, stopped by an error, 3 runs (28 atoms, 24 k-points, spin-polarised): 54 s to 1.8 min each on 16 vCPUs (AMD EPYC), summing to 3.8 min."]}}